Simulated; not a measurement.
{"formula": "NaVO2F2", "space_group": "P2_1", "property": "piezoelectric response", "method": {"name": "r²SCAN, from the Berry phases and stresses of strained cells, the Born charges and the vibrations at Γ, at 0 K", "program": "dft", "known_error": "In our tests of r²SCAN on three crystals like wurtzite, d₃₃ was 2 to 20% from the measured one, and a soft crystal's coefficients, or those whose electrons' and atoms' parts largely cancel, can be much further off."}, "notes": ["The coefficients are the independent ones of one domain, in Voigt's notation, with x along a and y in the plane of a and b. e is for a held strain, and d for a free crystal. Both change sign in the inverted crystal.", "The remaining notes are on the crystal's structure and ground state.", "In a chromate or an alkali metal's vanadate, the gap in r²SCAN can be too wide, as four were by 15 to 23% in our tests."], "structure": {"cell": {"a": 6.38, "b": 3.532, "c": 7.151, "beta": 109.55}, "sites": [["Na", "2a", 0.1294, 0, 0.2143], ["V", "2a", 0.3638, 0.0394, 0.7854], ["O", "2a", 0.2162, 0.0427, 0.5582], ["O", "2a", 0.4065, 0.5116, 0.8598], ["F", "2a", 0.1237, 0.9988, 0.8873], ["F", "2a", 0.3587, 0.4985, 0.2423]], "relaxed_in": "r²SCAN", "starting_structure": "a measured one from the Crystallography Open Database"}, "values": {"largest_longitudinal_e_C_per_m2": 2.97, "largest_longitudinal_d_pC_per_N": 31.4, "largest_shear_d_pC_per_N": 36.3, "size_of_hydrostatic_d_pC_per_N": 11.7, "largest_longitudinal_g_mV_m_per_N": 105, "largest_thickness_coupling_k2_percent": 26.1, "largest_shear_thickness_coupling_k2_percent": 16.1, "largest_clamped_film_e31f_C_per_m2": 1.13, "largest_harvesting_figure_GPa": 12.0, "e_C_per_m2": {"e14": 0.0, "e16": 0.0, "e21": -0.05, "e22": 2.97, "e23": 0.37, "e25": 0.05, "e34": 0.06, "e36": 0.0}, "d_pC_per_N": {"d14": 0.4, "d16": -0.1, "d21": -15.6, "d22": 31.4, "d23": -4.2, "d25": -2.8, "d34": 6.2, "d36": -0.2}, "elastic_constants_GPa": {"C11": 86.1, "C12": 43.5, "C13": 14.8, "C22": 120, "C23": 29.1, "C33": 82.2, "C44": 9.1, "C55": 12.4, "C66": 49.0, "C15": 5.4, "C25": 3.9, "C35": -10.3, "C46": 1.4}}, "ground_state": {"method": "r²SCAN", "program": "dft", "energy_above_hull_meV_per_atom": 0, "magnetic_order": "none"}, "notes_on_the_results": {"notes": ["The longitudinal e is largest in size along b, at +2.97 C/m². Of that, 0.00 comes from the electrons with the atoms held, and +2.97 from the atoms' shifts, to which the vibration at 583 cm⁻¹ (77% O and 12% V, by kinetic energy) gives +1.65.", "A plate's most nearly longitudinal thickness vibration has a coupling k² of up to 26.1%, with the plate's normal along b. Along it, the static permittivity with the cell held is 23.4, and the stiffness against stretching is 120 GPa. A shear thickness vibration's k² is up to 16.1%, with the normal along (x, y, z) = (0.69, 0.73, 0.00). Its motion is along (x, y, z) = (0.83, −0.56, 0.04), with an e of 0.90 C/m² in size and a stiffness at zero field of 30.1 GPa. The static permittivity along that normal is 15.7.", "In a film that its substrate holds in the plane, the transverse coefficient e₃₁,f, which is the charge on its faces for a stretch in the plane, is up to 1.13 C/m² in size, with the film's normal along b. With that normal, e₃₁,f is −1.13 C/m² for a stretch along (x, y, z) = (1.00, 0.00, 0.06), against −0.34 for one across that. Of the −1.13, +0.09 comes from the electrons with the atoms held, and −1.22 from the atoms' shifts, to which the vibration at 552 cm⁻¹ (76% F and 18% V, by kinetic energy) gives −0.73. The harvesting figure e₃₁,f²/ε is up to 12.0 GPa, with the normal along (x, y, z) = (0.90, 0.43, 0.00), where e₃₁,f is 1.07 C/m² in size and the film's relative permittivity is 10.9.", "In size, the largest longitudinal d is 31.4 pC/N, along b. The largest voltage coefficient g of a plate with electrodes on its faces, which is d over the free crystal's permittivity, both along its normal, is 105 mV m/N, along b. The largest shear coefficient of any cut is 36.3 pC/N in size, with the field along (x, y, z) = (0.57, 0.82, 0.06), and the shear in a plane that contains the field. The hydrostatic coefficient, which is the polarisation that an equal pressure on all sides gives, is 11.7 pC/N in size. For a field along the polar axis, in whichever sense gives the larger result, the least of the three principal strain coefficients is −15.7 pC/N."]}, "run_times": {"this_property": ["r²SCAN DFPT Γ-point phonons, permittivity and Born charges with their ground state (12 atoms, 60 k-points, further k-points of its own for the field's response): 30 s on 16 vCPUs (AMD EPYC).", "r²SCAN single point with Berry-phase polarisation, 9 runs (12 atoms, 112 k-points): 14 to 35 s each on 4 vCPUs, summing to 3.3 min.", "Together these used 21 vCPU-minutes."]}}